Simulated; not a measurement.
{"formula": "Sr2MgIn", "space_group": "Cmcm", "property": "electric field gradients and quadrupole couplings", "method": {"name": "r²SCAN", "program": "dft", "known_error": "These runs use the DFT code's usual PAW data, as the ground state did."}, "notes": ["The gradients are for atoms at rest. Vzz is the tensor's principal value of largest size. A coupling is the size of eQVzz/h, for the isotope's tabulated quadrupole moment Q (Stone, IAEA, INDC(NDS)-0833, 2021).", "Spin–orbit coupling is left out, which can move the gradients at and beside In. In our tests it moved some heavy elements' by next to nothing, and Bi's in Bi₂Se₃ by over half.", "The gradients are those of the magnetic state, whose order, uneven filling of the orbitals or slight distortion can give a site a gradient or an asymmetry that the structure's symmetry forbids. Where it makes a site's atoms differ, the largest is given. An NQR line leaves out the hyperfine field of that order, which would split it."], "caution": "Some of these results are doubtful; see the notes after them.", "structure": {"cell": {"a": 10.342, "b": 8.603, "c": 6.258}, "sites": [["Sr", "8g", 0.1788, 0.3553, 0.25], ["Mg", "4a", 0, 0, 0], ["In", "4c", 0, 0.7066, 0.25]], "relaxed_in": "r²SCAN", "starting_structure": "a guess, made by putting other elements into another crystal's structure, and relaxing or resizing it with learned potentials"}, "values": {"sites": {"Sr": {"Vzz_1e21_V_per_m2": -2.18, "asymmetry": 0.77, "isotope": "87Sr", "quadrupole_coupling_size_MHz": 16.0, "highest_NQR_line_MHz": 2.54}, "Mg": {"Vzz_1e21_V_per_m2": -1.65, "asymmetry": 0.68, "isotope": "25Mg", "quadrupole_coupling_size_MHz": 7.94, "highest_NQR_line_MHz": 2.21}, "In": {"Vzz_1e21_V_per_m2": -3.74, "asymmetry": 0.8, "Vzz_axis": "along a", "isotope": "115In", "quadrupole_coupling_size_MHz": 69.8, "highest_NQR_line_MHz": 11.0}}}, "ground_state": {"method": "r²SCAN", "program": "dft", "energy_above_hull_meV_per_atom": 0, "magnetic_order": "ferromagnetic", "kind_of_order_is_decided_in_this_method": false}, "notes_on_the_results": {"notes": ["By Löwdin's projections in the DFT code, In's p orbital along the axis of Vzz holds 1.03 electrons, and the two across it 0.96 each on average. These counts move charge from anions to cations, so they compare only between sites with like neighbours, and to about 0.03 electron. In our tests an imbalance of under 0.2 electron followed the gradient poorly.", "At Sr and Mg, a coarser mesh of k-points may change the gradient by up to a quarter, or by 0.04 × 10²¹ V/m² where it is small.", "Where the asymmetry is near 1, Vzz's sign and axis say little.", "The remaining notes are on the crystal's structure and ground state.", "Learned potentials relaxed some other structures of this formula and put them higher, and DFT didn't calculate them, so one may still be lower.", "DFT often gives a metal weak moments that the real one lacks, so this one's may not be real."]}, "run_times": {"this_property": ["r²SCAN single point with electric field gradients (8 atoms, 1,408 k-points, spin-polarised): 34 s on 16 vCPUs (AMD EPYC).", "r²SCAN single point with electric field gradients on a coarser k-mesh as a check (8 atoms, 640 k-points, spin-polarised): 3.0 min on 4 vCPUs (Intel Xeon).", "r²SCAN single point, 2 runs (8 atoms, 336 k-points, spin-polarised): 39 to 41 s each on 16 vCPUs (AMD EPYC).", "Together these used 42 vCPU-minutes."]}}